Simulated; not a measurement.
{"formula": "Li2SrGeS4", "space_group": "I-42m", "property": "point defect", "of": {"defect": "La on Sr's site"}, "method": {"name": "r²SCAN supercell at one k-point, searched from several starting structures in PBEsol, corrected for its size, and set against HSE06's band edges", "program": "VASP 6.6.1, with our DFT code for the band edges and the permittivity, and pydefect 0.10.1 for the correction"}, "notes": ["Charges from +1 to −1 were calculated, in a supercell of 48 atoms whose images lie 10.2 Å apart. There, at one mean-value k-point, away from Γ, VASP relaxed eleven defect structures with PBEsol, and then, with r²SCAN, the best at each charge that the defect held. A relaxation stops, often at its first step in the second functional, once it is predicted to gain under 4 meV more in the first or 8 meV in the second, and that gain is counted. One that runs out of steps may have up to 50 meV left. The size correction (after Kumagai and Oba) uses a static permittivity of 8.7 to 9.9 by axis.", "The remaining notes are on the crystal's structure and ground state.", "The gap in r²SCAN is typically 20 to 30% too narrow, by our tests."], "caution": "Some of these results are doubtful; see the notes after them.", "values": {"host_band_gap_eV": 3.25, "stable_charges": [1, 0], "further_charges_may_be_stable": true, "transition_levels": [{"charges": "+1/0", "above_valence_band_eV": null, "below_conduction_band_eV": null}], "formation_energy_with_fermi_level_at_valence_band_top_eV": {"+1": -1.5, "0": null, "-1": 4.69}, "formation_energy_with_fermi_level_in_mid_gap_eV": 0.13, "growth_for_these_energies": {"favours_the_defect": "most", "chemical_potentials_from_elements_at_0_K_eV": {"La": -5.01, "Sr": -4.2}, "in_equilibrium_with": ["elemental Ge", "solid Li₄GeS₄ from the Materials Project", "solid LiLa₃GeS₇ (structure by analogy)"]}, "unpaired_electrons": {"+1": 0, "0": 1}}, "structure": {"cell": {"a": 6.56, "c": 7.822}, "sites": [["Li", "4d", 0, 0.5, 0.25], ["Sr", "2a", 0, 0, 0], ["Ge", "2b", 0, 0, 0.5], ["S", "8i", 0.1959, 0.1959, 0.3379]], "relaxed_in": "r²SCAN", "starting_structure": "a measured one from the Crystallography Open Database"}, "ground_state": {"method": "r²SCAN", "program": "our DFT code", "energy_above_hull_meV_per_atom": 0, "magnetic_order": "none"}, "notes_on_the_results": {"notes": ["Aligned by the mean electrostatic potential, HSE06's valence-band top lies 0.44 eV below r²SCAN's, and its conduction-band bottom 0.23 eV above r²SCAN's, whose gap is 2.58 eV with the supercell's settings. Unless it is said below, a deep level stays put while those edges move, so its depth changes by that edge's shift.", "It isn't known whether the defect can turn negative.", "At a charge of +1, it has 8 S at 3.03 to 3.12 Å, where Sr had 8 S at 3.09 to 3.21 Å. At a charge of 0 the defect has the localised electron. 30% of its orbital is on one Ge, with 46% in all on four S and 10% on one La nearby. The Ge's 4 bonds to S, of 2.22 Å, lengthen by 0.12 Å.", "At a charge of −1 it or the atoms near it can rearrange, but the best such structure that was found misses being stable by 0.12 eV where it comes nearest: it has 8 S at 2.60 to 3.26 Å, where Sr had 8 S at 3.09 to 3.21 Å.", "The following capture's numbers are only for information, and aren't settled, since the energy of one of its two charges isn't. At a charge of 0 the defect can capture a hole from the valence-band top, which frees 2.82 eV. The atoms then move, by 2.3 amu^½ Å in mass-weighted distance, and give 0.71 eV to phonons, so the emission peaks at 2.11 eV. Of that relaxation, 0.20 eV is the correction for the cell's size, mostly for the ions' polarisation beyond it. The motion and its forces are only those within the cell. By the forces that set off that motion, the phonons' mean energy is 38 meV, and so the Huang–Rhys factor is 19. That makes the band 0.39 eV wide at half its height in the cold, and 0.49 eV at 300 K. The two states' parabolas cross 1.6 eV up, which is the classical barrier to capture without light. Any error in HSE06's gap passes into these energies.", "Where La has a partly filled d or f shell, its levels are less sure, since r²SCAN misplaces such a shell. At a charge of −1 the extra electrons spread widely from each of the search's usual starting structures that settled in PBEsol, whose conduction band lies too low. So four distorted starting structures were relaxed again at a k-point where that band lies 0.48 eV higher. The lowest structure that kept those electrons localised was relaxed in r²SCAN at the usual k-point, and kept them there too.", "At a charge of 0 the electron is loosely trapped. In our tests such ones came out up to 1.1 eV deeper than in HSE06, so that charge's energy and levels aren't settled.", "These numbers aren't settled, and are only for information. With the Fermi level at the valence-band top, the formation energy came out at 1.33 eV at a charge of 0. A localised carrier's energy is from an orbital of the distorted cell without it, and moves with its band edge from r²SCAN to HSE06. Counted from the valence-band top, the runs put the level (+1/0) at 2.82 eV.", "With the Fermi level less than 1.50 eV above the valence-band top its energy is below zero, so it would form until it had pushed the Fermi level back.", "Only the nearest neighbours are listed, so longer bonds may be left out. HSE06 often makes so wide a gap too narrow, by a few tenths of an eV or, in the widest, by over 2 eV, so levels may lie further from one edge or both than is given, and one just inside the true gap may be missed. The edges' error also passes into the formation energies of charged states, and of those with a shallow or localised carrier."], "on_the_method": {"known_error": "Twenty donors' levels were 0.15 eV from measured ones on average, but the seven deeper than 0.1 eV were 0.4 off and the worst 1.4; formation energies were 0.5 eV off for Schottky and Frenkel pairs, nearly all in halides, and a like calculation of neutral oxygen vacancies was 0.8 eV off."}}, "run_times": {"this_property": ["Our DFT code, r²SCAN single point (8 atoms, 75 k-points): 6 s on 4 vCPUs (Intel Xeon).", "Our DFT code, HSE06 single point with band energies (8 atoms, 75 k-points, bands at 3 k-points): 24 s on 16 vCPUs (AMD EPYC).", "Our DFT code, r²SCAN single point with band energies (8 atoms, 5×5×5 k-mesh, bands at 4 k-points): 5 s on 4 vCPUs (Intel Xeon).", "Our DFT code, r²SCAN DFPT Γ-point phonons, permittivity and Born charges with their ground state (8 atoms, 5×5×5 k-mesh, further k-points of its own for the field's response): 18 s on 16 vCPUs (AMD EPYC).", "pydefect, finite-size charge corrections, 17 runs: 1 to 3 s each on 4 vCPUs (AMD EPYC), summing to 36 s.", "Its runs, timed or not, include those on the perfect crystal, and any on an element, but not those behind its hull of competing phases."]}}